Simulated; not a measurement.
{"material": "amorphous SiO₂/largely crystalline HfO₂ with an oxide layer of 75% W and 25% Pb", "family": "dipole layers between amorphous silica and largely crystalline hafnia", "design": {"dopant": "Pb", "codopant": "W", "share": 75}, "added_cations_1e14_per_cm2": {"Pb": 1.81, "W": 5.44}, "method": "Learned potentials made this structure. NEP89 quenched the two films, and PET-MAD relaxed them, and then, with every mass set to 25 u, melted the middle of the stack at 5000 K, held it at 3200 K for 4.5 ps, cooled it to 1400 K in 9 ps and then to 100 K, and relaxed it. r²SCAN at 500 eV (PAW, Γ point, dipole correction) then relaxed it for up to 12 steps, towards 0.12 eV/Å. Atoms tagged 0 stayed where the potentials put them, and those tagged 2 moved as one body. The undoped stacks' and crystalline oxides' values were calculated beforehand in the DFT code, with the same PAW files. A threshold shift is the vacuum step of a blank, which is the same stack with a layer of HfO₂, less this stack's.", "check_against_measurements": "This method missed its check: for six elements, differences between mean shifts were 0.32 V off, where 0.25 was allowed and predicting no change gives 0.44. That supports a large change's direction, and not its size. The other quantities are unchecked. No measured shift was compared for Pb. No measured shift was compared for W.", "limits": "There is no silicon channel, gate metal or fixed charge, and the layer was put at the interface by hand. The potentials have no explicit long-range electrostatics. PET-MAD's energies favour large dipoles more than r²SCAN's do, so it probably exaggerates differences between layers. The slab's free faces can set its gap. The melt's height is fixed by an assumed volume for each oxide, which the added thickness mostly repeats.", "note": "This is one small glass. Its step scatters from glass to glass by 0.6 to 1.2 V, depending on the layer, so only the mean of many is a prediction. A state's shares are as the DFT code divides it among the atoms, and another division would give other shares.", "zero_of_the_shifts": "The blank only adds HfO₂ to HfO₂, which should shift nothing, yet its vacuum step lies 0.26 ± 0.05 V from that of the stack with no layer, for an unknown cause. So the zero of these shifts is unsure by about that much, and those from the blank were mostly more negative than the measured ones.", "threshold_shift_of_all_cells_V": {"mean": -0.523, "standard_error": 0.065, "cells": 128, "mean_from_the_stack_with_no_layer": -0.258}, "r2SCAN": {"vacuum_step_hafnia_less_silica_eV": -0.921, "slab_gap_eV": 3.081, "highest_filled_state_shares": {"O": 0.84, "Si": 0.05, "Hf": 0.0, "W": 0.0, "Pb": 0.1}, "lowest_empty_state_shares": {"O": 0.41, "Si": 0.01, "Hf": 0.06, "W": 0.51, "Pb": 0.01}, "threshold_shift_V": -0.604, "largest_force_left_eV_per_angstrom": 0.111, "dopants": {"Pb": {"effective_coordination_number": 3.95, "oxygen_bond_angstrom": 2.441, "share_of_its_oxygens_on_Si": 0.67, "share_of_its_oxygens_on_Hf": 0.22}, "W": {"effective_coordination_number": 4.32, "oxygen_bond_angstrom": 1.824, "share_of_its_oxygens_on_Si": 0.11, "share_of_its_oxygens_on_Hf": 0.63}}, "Si_O_Si_bridges": 44, "oxygens_on_one_Si": 8, "O_O_bonds": 0}, "structure_from_the_learned_potentials": {"cell_angstrom": [10.5, 10.5, 31.0], "elements": "O Si Si O O O Si O O O O Si O Si Si O Si Si O O O Si Si O O O O O O O O O Si O O O Si Si O O O Si O O O O Si O Si O Si O O O O Si O O Si Si O O Si Si O O Si O Si O O O Hf O O Hf O O Hf O O O Hf Hf Hf O O Hf O O Hf O O Hf O O O Hf O O O O O O Hf Hf O O O O O O O O O O O Hf Hf O O O O O O Hf Hf O O Hf O O Hf Hf Hf O O O O Hf O Hf Hf Hf W W O O O O O O O O O W O Pb O O O W O O O O W Pb O W O O", "tags": "1101111001111010111110111011011110010100000000110000011001111100100100001221221122211221221112221111111221112112122212211121221222112222211112211111111111111111111111111111", "positions_angstrom": [[1.327, 2.501, 9.98], [1.754, 7.862, 9.567], [0.545, 3.571, 9.101], [10.164, 2.636, 12.124], [0.06, 4.751, 10.166], [7.208, 2.44, 12.203], [3.28, 0.374, 12.054], [4.433, 6.752, 5.514], [5.133, 9.379, 6.01], [0.034, 0.406, 10.656], [4.87, 5.517, 9.756], [10.104, 6.204, 10.693], [7.092, 10.394, 12.853], [8.955, 9.348, 7.15], [7.101, 9.351, 11.58], [5.259, 4.156, 5.57], [0.613, 6.934, 13.472], [6.127, 6.758, 12.863], [2.085, 6.931, 12.796], [3.646, 0.39, 10.452], [6.034, 1.906, 14.573], [8.358, 6.497, 8.404], [3.225, 7.916, 12.172], [3.83, 7.476, 15.702], [2.606, 0.359, 15.058], [4.256, 7.725, 7.951], [8.683, 6.48, 9.984], [10.096, 6.211, 12.341], [6.817, 6.023, 8.327], [5.873, 9.684, 10.582], [0.2, 8.343, 14.003], [4.609, 7.126, 12.356], [5.128, 0.374, 9.77], [9.848, 2.943, 8.126], [9.446, 10.3, 8.364], [4.59, 1.408, 16.599], [4.066, 5.213, 5.948], [0.676, 1.755, 11.31], [5.896, 3.523, 7.98], [5.955, 1.586, 6.054], [10.474, 4.151, 5.837], [6.244, 3.152, 6.434], [1.408, 8.662, 8.187], [2.59, 8.597, 5.946], [10.284, 9.016, 6.225], [8.441, 7.936, 7.724], [7.079, 2.451, 10.575], [8.222, 1.525, 9.932], [6.064, 0.06, 6.668], [7.864, 3.404, 6.248], [1.165, 8.214, 6.654], [2.559, 4.74, 5.5], [1.379, 4.453, 8.003], [5.658, 1.838, 10.195], [1.848, 1.113, 12.246], [1.242, 4.994, 6.452], [0.971, 6.608, 6.483], [2.376, 6.404, 9.272], [7.142, 1.381, 13.451], [9.154, 0.192, 9.89], [8.426, 9.499, 10.69], [7.124, 4.002, 10.123], [9.262, 3.897, 6.912], [3.867, 6.323, 8.741], [2.86, 8.364, 10.625], [5.434, 0.229, 8.168], [4.122, 8.143, 6.353], [0.391, 7.563, 10.337], [6.134, 4.733, 9.041], [9.126, 5.378, 7.554], [7.634, 10.082, 6.511], [3.843, 5.244, 7.547], [7.385, 2.568, 16.028], [5.531, 7.757, 23.683], [5.53, 10.48, 23.49], [5.745, 0.145, 17.648], [9.03, 7.756, 23.682], [7.282, 5.27, 25.445], [9.099, 5.458, 21.192], [7.138, 1.27, 21.85], [9.033, 10.48, 23.49], [0.28, 2.83, 25.494], [9.03, 3.977, 25.071], [5.406, 0.298, 21.33], [0.846, 3.433, 19.446], [3.78, 5.271, 25.445], [9.029, 2.506, 23.682], [4.383, 7.839, 20.364], [3.78, 8.079, 25.497], [7.28, 2.829, 25.5], [7.93, 8.818, 19.686], [9.084, 7.241, 20.046], [8.41, 1.736, 14.414], [9.032, 9.226, 25.073], [0.281, 8.078, 25.496], [0.281, 0.021, 25.447], [5.453, 3.998, 19.642], [2.039, 5.628, 21.28], [0.483, 5.497, 19.628], [10.178, 3.689, 21.122], [6.196, 8.955, 20.784], [7.328, 6.358, 21.872], [8.811, 0.084, 20.122], [0.28, 5.271, 25.445], [2.031, 3.976, 25.071], [2.064, 0.319, 21.317], [6.458, 6.595, 17.157], [7.86, 4.943, 18.918], [7.28, 0.019, 25.447], [0.243, 1.191, 21.859], [7.386, 1.207, 17.328], [9.032, 5.23, 23.487], [0.89, 4.072, 17.365], [2.031, 10.479, 23.49], [5.531, 5.231, 23.489], [5.531, 2.506, 23.684], [3.717, 1.386, 21.838], [5.531, 3.977, 25.072], [7.28, 6.642, 23.971], [3.641, 9.444, 21.264], [7.647, 3.851, 21.365], [0.287, 6.442, 21.922], [2.031, 2.505, 23.682], [4.228, 8.542, 18.351], [3.781, 2.83, 25.498], [3.78, 1.39, 23.973], [5.952, 5.002, 21.393], [7.281, 8.078, 25.499], [2.03, 5.23, 23.488], [2.031, 9.226, 25.072], [2.426, 3.893, 20.508], [5.319, 0.732, 19.443], [0.28, 6.641, 23.97], [5.532, 9.227, 25.073], [0.279, 1.39, 23.972], [2.03, 7.757, 23.68], [3.78, 0.02, 25.448], [1.549, 1.352, 19.535], [8.955, 4.043, 15.976], [0.466, 7.526, 19.116], [9.735, 9.068, 18.4], [7.28, 1.391, 23.973], [3.78, 6.642, 23.971], [8.919, 2.015, 21.206], [6.754, 8.037, 16.011], [6.207, 5.056, 18.347], [9.687, 2.098, 19.22], [8.392, 8.397, 15.71], [6.263, 7.19, 14.466], [2.425, 7.174, 19.945], [1.584, 7.358, 17.366], [0.254, 0.586, 17.232], [7.071, 7.864, 12.122], [6.199, 3.932, 16.898], [4.046, 5.659, 17.843], [3.403, 7.23, 17.334], [3.252, 9.411, 12.785], [0.329, 10.456, 14.632], [4.306, 1.203, 13.002], [5.794, 6.434, 19.804], [1.037, 9.487, 19.965], [10.347, 5.106, 16.351], [5.763, 9.539, 15.834], [9.75, 6.364, 17.369], [0.485, 5.77, 14.736], [3.102, 3.052, 14.872], [3.9, 1.55, 14.881], [8.711, 4.203, 13.076], [6.662, 5.294, 12.69], [10.454, 0.3, 18.911], [3.983, 6.298, 21.775], [6.957, 8.968, 17.999]]}, "structure_after_r2SCAN": {"cell_angstrom": [10.5, 10.5, 31.0], "elements": "O Si Si O O O Si O O O O Si O Si Si O Si Si O O O Si Si O O O O O O O O O Si O O O Si Si O O O Si O O O O Si O Si O Si O O O O Si O O Si Si O O Si Si O O Si O Si O O O Hf O O Hf O O Hf O O O Hf Hf Hf O O Hf O O Hf O O Hf O O O Hf O O O O O O Hf Hf O O O O O O O O O O O Hf Hf O O O O O O Hf Hf O O Hf O O Hf Hf Hf O O O O Hf O Hf Hf Hf W W O O O O O O O O O W O Pb O O O W O O O O W Pb O W O O", "tags": "1101111001111010111110111011011110010100000000110000011001111100100100001221221122211221221112221111111221112112122212211121221222112222211112211111111111111111111111111111", "positions_angstrom": [[1.34, 2.522, 9.99], [1.763, 7.89, 9.576], [0.545, 3.571, 9.101], [10.187, 2.545, 12.175], [0.046, 4.751, 10.17], [7.226, 2.489, 12.184], [3.318, 0.418, 12.026], [4.433, 6.752, 5.514], [5.133, 9.379, 6.01], [0.061, 0.405, 10.592], [4.868, 5.51, 9.752], [10.105, 6.226, 10.668], [7.046, 10.471, 12.883], [8.955, 9.348, 7.15], [7.087, 9.406, 11.619], [5.259, 4.156, 5.57], [0.543, 7.115, 13.421], [6.107, 6.834, 12.932], [2.059, 7.082, 12.855], [3.651, 0.425, 10.415], [5.976, 2.094, 14.507], [8.358, 6.497, 8.404], [3.246, 7.979, 12.198], [3.638, 7.762, 15.621], [2.397, 0.84, 14.911], [4.256, 7.725, 7.951], [8.673, 6.486, 9.984], [10.111, 6.272, 12.308], [6.817, 6.023, 8.327], [5.875, 9.722, 10.596], [0.06, 8.554, 13.796], [4.591, 7.115, 12.356], [5.138, 0.397, 9.762], [9.848, 2.943, 8.126], [9.446, 10.3, 8.364], [4.442, 1.704, 16.495], [4.066, 5.213, 5.948], [0.696, 1.726, 11.288], [5.896, 3.523, 7.98], [5.955, 1.586, 6.054], [10.474, 4.151, 5.837], [6.244, 3.152, 6.434], [1.408, 8.662, 8.187], [2.59, 8.597, 5.946], [10.284, 9.016, 6.225], [8.441, 7.936, 7.724], [7.095, 2.473, 10.561], [8.246, 1.556, 9.921], [6.064, 0.06, 6.668], [7.864, 3.404, 6.248], [1.165, 8.214, 6.654], [2.559, 4.74, 5.5], [1.379, 4.453, 8.003], [5.679, 1.858, 10.179], [1.846, 1.05, 12.205], [1.242, 4.994, 6.452], [0.971, 6.608, 6.483], [2.391, 6.427, 9.303], [7.102, 1.474, 13.458], [9.154, 0.204, 9.886], [8.424, 9.556, 10.743], [7.139, 4.026, 10.12], [9.262, 3.897, 6.912], [3.867, 6.323, 8.741], [2.83, 8.418, 10.659], [5.434, 0.229, 8.168], [4.122, 8.143, 6.353], [0.376, 7.584, 10.293], [6.134, 4.733, 9.041], [9.126, 5.378, 7.554], [7.634, 10.082, 6.511], [3.843, 5.244, 7.547], [7.256, 2.809, 15.987], [5.386, 8.099, 23.602], [5.384, 10.822, 23.408], [5.538, 0.426, 17.572], [8.885, 8.098, 23.6], [7.137, 5.612, 25.363], [8.955, 5.774, 21.118], [6.982, 1.592, 21.76], [8.888, 10.822, 23.409], [0.135, 3.172, 25.413], [8.885, 4.32, 24.99], [5.261, 0.62, 21.245], [0.729, 3.744, 19.408], [3.634, 5.613, 25.364], [8.883, 2.848, 23.6], [4.253, 8.166, 20.267], [3.634, 8.421, 25.415], [7.135, 3.171, 25.419], [7.795, 9.114, 19.588], [8.95, 7.557, 19.979], [8.348, 1.839, 14.448], [8.887, 9.569, 24.992], [0.136, 8.421, 25.415], [0.136, 0.363, 25.366], [5.328, 4.325, 19.583], [1.903, 5.967, 21.209], [0.353, 5.808, 19.577], [10.022, 4.007, 21.052], [6.06, 9.289, 20.68], [7.183, 6.699, 21.786], [8.656, 0.403, 20.018], [0.134, 5.613, 25.364], [1.886, 4.319, 24.99], [1.928, 0.628, 21.245], [6.449, 6.882, 17.117], [7.761, 5.251, 18.925], [7.135, 0.362, 25.366], [0.101, 1.518, 21.771], [7.206, 1.475, 17.301], [8.887, 5.572, 23.406], [0.779, 4.375, 17.342], [1.886, 10.821, 23.409], [5.386, 5.573, 23.407], [5.386, 2.848, 23.603], [3.572, 1.708, 21.759], [5.386, 4.319, 24.99], [7.135, 6.984, 23.89], [3.503, 9.758, 21.184], [7.492, 4.175, 21.338], [0.148, 6.79, 21.836], [1.886, 2.847, 23.601], [4.066, 8.847, 18.241], [3.636, 3.172, 25.416], [3.635, 1.732, 23.892], [5.816, 5.334, 21.332], [7.136, 8.42, 25.417], [1.884, 5.572, 23.407], [1.886, 9.568, 24.991], [2.288, 4.214, 20.486], [5.101, 1.026, 19.354], [0.134, 6.983, 23.889], [5.386, 9.569, 24.992], [0.134, 1.733, 23.89], [1.885, 8.099, 23.599], [3.635, 0.363, 25.367], [1.416, 1.656, 19.461], [8.849, 4.256, 15.916], [0.327, 7.833, 19.057], [9.594, 9.367, 18.33], [7.134, 1.733, 23.892], [3.635, 6.984, 23.889], [8.771, 2.338, 21.136], [6.663, 8.354, 15.976], [6.121, 5.364, 18.295], [9.56, 2.419, 19.152], [8.278, 8.788, 15.611], [6.158, 7.412, 14.486], [2.303, 7.486, 19.834], [1.41, 7.568, 17.298], [0.102, 0.896, 17.169], [7.045, 7.916, 12.145], [6.129, 4.214, 16.865], [3.954, 5.957, 17.745], [3.241, 7.501, 17.257], [3.404, 9.478, 12.786], [0.113, 10.678, 14.512], [4.296, 1.348, 12.92], [5.666, 6.761, 19.712], [0.885, 9.794, 19.902], [10.206, 5.368, 16.321], [5.594, 9.8, 15.761], [9.551, 6.618, 17.303], [0.388, 6.032, 14.734], [3.232, 3.449, 14.633], [3.823, 1.859, 14.746], [8.764, 4.239, 13.028], [6.706, 5.379, 12.882], [10.308, 0.616, 18.848], [3.849, 6.649, 21.694], [6.806, 9.275, 17.91]]}, "run_times": ["melt and quench of 2 cells with the learned potential PET-MAD, 64 runs (172 atoms): 2,232 to 5,396 s each on 4 vCPUs (AMD EPYC, Intel Xeon).", "r²SCAN relaxation, 128 runs (172 atoms): 120 to 1,000 s each on 16 vCPUs (AMD EPYC, Intel Xeon).", "HSE06 single point, 4 runs (172 atoms): 479 to 562 s each on 16 vCPUs (AMD EPYC)."]}